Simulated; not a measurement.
{"formula": "SrRu2O8", "space_group": "R-3", "property": "pair of antisites", "of": {"defect": "Ru and Sr on each other's sites", "charge": 0}, "method": {"name": "r²SCAN supercell, relaxed in a fixed cell", "program": "dft", "known_error": "It wasn't checked against measurement; in our tests larger cells changed it by up to 0.52 eV, and may change it by more where the two atoms aren't neighbours or leave their sites."}, "notes": ["The remaining notes are on the crystal's structure and ground state.", "Without a U, r²SCAN can turn an insulating oxide or halide with moments into a metal.", "r²SCAN can give a metal moments that are too large, or that the real one lacks, and can choose the wrong order."], "caution": "The crystal's structure or ground state is in some doubt; see the notes after the results.", "structure": {"cell": {"a": 6.955, "c": 12.511}, "sites": [["Sr", "3a", 0, 0, 0], ["Ru", "6c", 0, 0, 0.3394], ["O", "6c", 0, 0, 0.202], ["O", "18f", 0.0586, 0.2556, 0.6119]], "relaxed_in": "r²SCAN", "starting_structure": "a calculated one from the Alexandria database"}, "values": {"energy_to_exchange_two_nearby_atoms_eV": null}, "ground_state": {"method": "r²SCAN", "program": "dft", "energy_above_hull_meV_per_atom": 84, "magnetic_order": "ferromagnetic"}, "notes_on_the_results": {"notes": ["Its energy isn't settled. Of the 38 atoms over 5.1 Å away, it moves 4 by more than the 0.5 Å that is allowed. The largest such move is O's 0.94 Å, so the supercell may be too small for it, or the crystal unstable. In a supercell of 88 atoms that repeats every 11.6 Å, the calculation gave 3.88 eV for the exchange of Ru–Sr (4.02 Å). The cell's net moment changed by −2.00 μB. A lone swap's energy in this crystal may be very different, so nothing here counts as a value. A learned potential (PET-OMat) gave DFT its first guess.", "The remaining notes are on the crystal's structure and ground state.", "The crystal's relaxation began in space group C2/c with 22 atoms in the primitive cell, and didn't keep that symmetry, though it ended within 0.03 Å of some that it had lacked.", "The ground state leaves out spin–orbit coupling, which is strong on Ru, and can change or remove the moments, and with them the order and any gap."]}, "run_times": {"this_property": ["The learned potential PET-OMat, relaxations of a supercell with an antisite pair (88 atoms, 4 defect positions): 5.1 min on 16 vCPUs (Intel Xeon).", "r²SCAN relaxation in a fixed cell, 4 runs (88 atoms, 12 k-points, spin-polarised): from 5.6 min (7 steps) to 17 min (16 steps) on 16 vCPUs (Intel Xeon), summing to 41 min.", "r²SCAN single point, 5 runs (spin-polarised): from 97 s (44 atoms, 250 k-points) to 4.2 min (88 atoms, 12 k-points) on 16 vCPUs, summing to 16 min.", "r²SCAN single point (44 atoms, 24 k-points, spin-polarised): 59 s on 4 vCPUs (Intel Xeon 6975P-C).", "r²SCAN single point (88 atoms, 5×5×5 k-mesh, spin-polarised): 17 min on 32 vCPUs (Intel Xeon).", "Together these used 25 vCPU-hours.", "Its runs, timed or not, include those on the perfect crystal."]}}